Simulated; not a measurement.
{"series": "ScBr* → Sc* + Br*, on the clean faces of conductors", "what_changes": "the face", "about": "These values are gathered from the members' own records, and the series may have further members that aren't given here. A pair of members is compared in the methods that have both. The methods disagree on it if two put it in opposite orders, each by more than any stated margin, and it's otherwise too close to tell if one is within that margin. Signs are counted likewise. A percentage is null where the mean size is within the margin. Agreement between methods doesn't show that they're right.", "quantities": [{"quantity": "the reaction's energy, in eV", "methods_and_checks": ["Plane-wave PAW DFT. rev-vdW-DF2 made the structures and vibrations, from starts that learned potentials proposed, and r²SCAN+rVV10, optB88-vdW and RPBE are single points on those structures. optB88-vdW is close kin to rev-vdW-DF2, so their agreement shows little, and RPBE has no dispersion, so it binds large fragments too weakly. A star marks what is adsorbed. Each fragment is alone in its cell on a clean face, where a film that grows is crowded and rough. Energies are electronic, with no zero-point energy unless they say so. Against 9 binding energies of H, O and small molecules on Ru, Rh and Ir, derived from measurements, the mean absolute error was 0.33 eV (29% of the mean size) in rev-vdW-DF2, 0.49 (43%) in r²SCAN+rVV10, 0.33 (29%) in optB88-vdW and 0.29 (25%) in RPBE. In rev-vdW-DF2, all of them were too strong. RPBE's error is mostly that of NH₃ and two alkanes, which it binds too weakly or not at all. In rev-vdW-DF2, 7 differences between them of over 0.2 eV (0.61 on average) were 25% off, and 100% had the right sign. So rev-vdW-DF2 missed our pass mark (0.2 eV and 25%, with differences under 50% off and 85% right in sign). Trends between faces are barely tested. No measured case had a halogen, a precursor or a large ligand, or was on Mo or a compound. In all 26 whole reactions that were checked against tabulated enthalpies (of metal halides, carbonyls and RuO₄), all four methods put the way from the gaseous precursor to the film too far uphill, by a mean 1.6 to 1.9 eV a molecule (47% to 57% of the mean size). Their spread doesn't show this error, and how it's shared among the steps is unknown."], "members": [{"member": "Al₃Sc(111)", "rev-vdW-DF2": 0.92, "r²SCAN+rVV10": 1.03, "optB88-vdW": 0.96, "RPBE": 1.0}, {"member": "ScSi(010)", "rev-vdW-DF2": 0.48, "r²SCAN+rVV10": 0.64, "optB88-vdW": 0.48, "RPBE": 0.49}], "agreement": {"margin": 0.05, "all methods but RPBE": {"on_each_member's_sign": {"agree": 2, "disagree": 0}, "on_each_pair's_order": {"agree": 1, "disagree": 0}}, "all methods": {"on_each_member's_sign": {"agree": 2, "disagree": 0}, "on_each_pair's_order": {"agree": 1, "disagree": 0}}, "r²SCAN+rVV10 against rev-vdW-DF2": {"on_each_member's_sign": {"agree": 2, "disagree": 0}, "on_each_pair's_order": {"agree": 1, "disagree": 0}, "mean_difference": 0.135, "mean_absolute_difference_as_percent_of_the_mean_size": 19.3, "mean_absolute_difference_in_changes_between_members_as_percent_of_their_mean_size": 11.4}, "optB88-vdW against rev-vdW-DF2": {"on_each_member's_sign": {"agree": 2, "disagree": 0}, "on_each_pair's_order": {"agree": 1, "disagree": 0}, "mean_difference": 0.02, "mean_absolute_difference_as_percent_of_the_mean_size": 2.9, "mean_absolute_difference_in_changes_between_members_as_percent_of_their_mean_size": 9.1}, "RPBE against rev-vdW-DF2": {"on_each_member's_sign": {"agree": 2, "disagree": 0}, "on_each_pair's_order": {"agree": 1, "disagree": 0}, "mean_difference": 0.045, "mean_absolute_difference_as_percent_of_the_mean_size": 6.4, "mean_absolute_difference_in_changes_between_members_as_percent_of_their_mean_size": 15.9}}}, {"quantity": "the barrier, as the rise from the reactants to the highest of them, the top and the products, in eV", "methods_and_checks": ["Plane-wave PAW DFT. rev-vdW-DF2 made the structures and vibrations, from starts that learned potentials proposed, and r²SCAN+rVV10, optB88-vdW and RPBE are single points on those structures. optB88-vdW is close kin to rev-vdW-DF2, so their agreement shows little, and RPBE has no dispersion, so it binds large fragments too weakly. A star marks what is adsorbed. Each fragment is alone in its cell on a clean face, where a film that grows is crowded and rough. Energies are electronic, with no zero-point energy unless they say so. Against 15 barriers of small molecules on Ru, Rh, Ir and NiAl, derived from measurements (three are those of functionals that match molecular beams, one of them RPBE), the mean absolute error was 0.41 eV (46% of the mean size) in rev-vdW-DF2, 0.50 (55%) in r²SCAN+rVV10, 0.35 (39%) in optB88-vdW and 0.16 (18%) in RPBE. On average rev-vdW-DF2 put the 7 from the gas 0.56 eV (77%) too low, the 5 splittings on the surface 0.29 eV (31%) too low and the 3 recombinations 0.28 eV (22%) too high. In rev-vdW-DF2, 29 differences between them of over 0.2 eV (0.87 on average) were 58% off, and 86% had the right sign. So rev-vdW-DF2 missed our pass mark (0.2 eV and 25%, with differences under 50% off and 85% right in sign). RPBE met it. Trends between faces are barely tested. No measured case had a halogen, a precursor or a large ligand, or was on Mo or a silicide. In all 26 whole reactions that were checked against tabulated enthalpies (of metal halides, carbonyls and RuO₄), all four methods put the way from the gaseous precursor to the film too far uphill, by a mean 1.6 to 1.9 eV a molecule (47% to 57% of the mean size). Their spread doesn't show this error, and how it's shared among the steps is unknown."], "members": [{"member": "Al₃Sc(111)", "rev-vdW-DF2": 1.0, "r²SCAN+rVV10": 1.15, "optB88-vdW": 1.01, "RPBE": 1.06}, {"member": "ScSi(010)", "rev-vdW-DF2": 0.59, "r²SCAN+rVV10": 0.69, "optB88-vdW": 0.58, "RPBE": 0.61}], "agreement": {"margin": 0.05, "all methods but RPBE": {"on_each_member's_sign": {"agree": 2, "disagree": 0}, "on_each_pair's_order": {"agree": 1, "disagree": 0}}, "all methods": {"on_each_member's_sign": {"agree": 2, "disagree": 0}, "on_each_pair's_order": {"agree": 1, "disagree": 0}}, "r²SCAN+rVV10 against rev-vdW-DF2": {"on_each_member's_sign": {"agree": 2, "disagree": 0}, "on_each_pair's_order": {"agree": 1, "disagree": 0}, "mean_difference": 0.125, "mean_absolute_difference_as_percent_of_the_mean_size": 15.7, "mean_absolute_difference_in_changes_between_members_as_percent_of_their_mean_size": 12.2}, "optB88-vdW against rev-vdW-DF2": {"on_each_member's_sign": {"agree": 2, "disagree": 0}, "on_each_pair's_order": {"agree": 1, "disagree": 0}, "mean_difference": 0.0, "mean_absolute_difference_as_percent_of_the_mean_size": 1.3, "mean_absolute_difference_in_changes_between_members_as_percent_of_their_mean_size": 4.9}, "RPBE against rev-vdW-DF2": {"on_each_member's_sign": {"agree": 2, "disagree": 0}, "on_each_pair's_order": {"agree": 1, "disagree": 0}, "mean_difference": 0.04, "mean_absolute_difference_as_percent_of_the_mean_size": 5.0, "mean_absolute_difference_in_changes_between_members_as_percent_of_their_mean_size": 9.8}}}]}